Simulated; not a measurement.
{"formula": "Bi4Sb2S9", "space_group": "C2/c", "property": "Mössbauer parameters", "of": {"nucleus": "121Sb"}, "method": {"name": "r²SCAN+rVV10", "program": "dft", "known_error": "In our tests its isomer shifts missed 16 measured ones by 0.5 mm/s on average, and its quadrupole couplings missed 83 measured ones of various elements, three of them Sb's, by 10% in the median."}, "notes": ["The parameters are for atoms at rest. Velocities are for the γ ray of 37.13 keV. The coupling is eQVzz, for the ground level's tabulated quadrupole moment Q of −543 mb (Stone, IAEA, INDC(NDS)-0833, 2021).", "The isomer shift is against InSb, from the density at the nucleus by a straight line that is fitted to the measured shifts of 16 sites. In our tests that line put InSb itself at +0.47 mm/s, and not at zero. How well it ranks similar crystals hasn't been tested.", "Spin–orbit coupling is left out, which can move the gradients at and beside Bi and Sb. In our tests it moved some heavy elements' by next to nothing, and Bi's in Bi₂Se₃ by over half.", "The remaining notes are on the crystal's structure and ground state.", "Without spin–orbit coupling, the gap in r²SCAN+rVV10 of a compound of Pb, Bi or Po can be far wider than the real one, as it is in PbTe and Bi₂Te₃.", "With spin–orbit coupling a gap in r²SCAN+rVV10 is usually too narrow, so it needn't be nearer the real one than the gap without."], "caution": "The crystal's structure or ground state is in some doubt; see the notes after the results.", "structure": {"cell": {"a": 11.401, "b": 7.698, "c": 18.958, "beta": 88.01}, "sites": [["Bi", "8f", 0.166, 0.0097, 0.4803], ["Bi", "8f", 0.163, 0.0125, 0.6793], ["Sb", "8f", 0.0095, 0.5002, 0.8457], ["S", "4e", 0, 0.7368, 0.25], ["S", "8f", 0.0174, 0.1599, 0.0731], ["S", "8f", 0.1506, 0.3332, 0.2657], ["S", "8f", 0.1582, 0.2522, 0.5791], ["S", "8f", 0.1767, 0.3496, 0.9035]], "relaxed_in": "r²SCAN+rVV10", "starting_structure": "a calculated one from the Alexandria database"}, "values": {"sites": {"Sb": {"isomer_shift_mm_per_s": -6.3, "quadrupole_coupling_mm_per_s": 7.67, "Vzz_1e21_V_per_m2": -17.5, "asymmetry": 0.3, "Vzz_axis": "at 50° to its shortest bond (to S)"}}}, "ground_state": {"method": "r²SCAN+rVV10", "program": "dft", "energy_above_hull_meV_per_atom": 75, "magnetic_order": "none"}, "notes_on_the_results": {"notes": ["By Löwdin's projections, Sb's valence shell holds 1.86 s and 2.33 p electrons, of which the p orbital along the axis of Vzz holds 0.88 electrons, and the two across it 0.73 each on average. These counts move charge from anions to cations, so they compare only between sites with like neighbours, and to about 0.03 electron. In our tests an imbalance of under 0.2 electron followed the gradient poorly. In a few test crystals an s electron was worth about −19 mm/s of shift, and a p electron +1.", "The remaining notes are on the crystal's structure and ground state.", "The ground state's band edges weren't searched for again with spin–orbit coupling, so its gap with that may be too wide."]}, "run_times": {"this_property": ["r²SCAN+rVV10 single point with electric field gradients (30 atoms, 48 k-points): 22 s on 16 vCPUs (AMD EPYC).", "r²SCAN+rVV10 single point (30 atoms, 48 k-points): 27 s on 16 vCPUs (AMD EPYC).", "Together these used 13 vCPU-minutes."]}}